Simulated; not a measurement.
{"formula": "Li5NbO5", "space_group": "C2/m", "property": "infrared spectrum", "method": {"name": "r²SCAN, from the harmonic vibrations at Γ and the Born charges", "program": "dft", "known_error": "In our tests of r²SCAN on 200 measured infrared and Raman lines of 41 crystals, half of the frequencies were within 1.6% and nine in ten within 7%, soft ones worst, but no intensity was compared with a measurement."}, "notes": ["By symmetry, the optical modes are 8Ag + 4Bg, seen in Raman spectra alone; and 6Au + 12Bu, seen in infrared spectra alone.", "Only a few kinds of bond are examined in naming a mode's motion, so it may also stretch others.", "The lines are at their harmonic, transverse frequencies. Stability away from Γ wasn't calculated. Intensities are areas, averaged over directions and for a mole of the formula as it's written. A relative one has the largest as 100, and is null where symmetry forbids the line. Brackets give the direction of the field that is absorbed. Only the main shares of the kinetic energy are given.", "The remaining notes are on the crystal's structure and ground state.", "In a wide-gap oxide of Ti, V, Nb, Ta, Mo or W, the gap in r²SCAN is typically 0 to 15% below the measured edge of absorption, by our tests."], "caution": "Some of these results are doubtful; see the notes after them.", "structure": {"cell": {"a": 9.673, "b": 4.01, "c": 5.788, "beta": 108.77}, "sites": [["Li", "2a", 0, 0, 0], ["Li", "4i", 0.2875, 0, 0.1555], ["Li", "4i", 0.3091, 0, 0.6384], ["Nb", "2c", 0, 0, 0.5], ["O", "2d", 0, 0.5, 0.5], ["O", "4i", 0.1462, 0, 0.3263], ["O", "4i", 0.1576, 0, 0.8179]], "relaxed_in": "r²SCAN", "starting_structure": "a calculated one from the Materials Project"}, "values": {"infrared_active_lines": 18, "strongest_line_cm-1": 340, "its_intensity_km_per_mol": 1705, "total_intensity_km_per_mol": 10085, "highest_polar_longitudinal_frequency_cm-1": 822, "lines": [{"frequency_cm-1": 11, "symmetry": "Au (∥ b)", "relative_intensity": 70, "raman_active": false, "kinetic_energy": "Nb 54%, O 35%"}, {"frequency_cm-1": 173, "symmetry": "Bu (⊥ b)", "relative_intensity": 5, "raman_active": false, "kinetic_energy": "Li 54%, O 31%, Nb 15%"}, {"frequency_cm-1": 228, "symmetry": "Bu (⊥ b)", "relative_intensity": 30, "raman_active": false, "kinetic_energy": "O 67%, Li 29%"}, {"frequency_cm-1": 240, "symmetry": "Ag", "relative_intensity": null, "raman_active": true, "kinetic_energy": "O 95%"}, {"frequency_cm-1": 258, "symmetry": "Au (∥ b)", "relative_intensity": 1, "raman_active": false, "kinetic_energy": "O 96%"}, {"frequency_cm-1": 259, "symmetry": "Bu (⊥ b)", "relative_intensity": 9, "raman_active": false, "kinetic_energy": "O 56%, Li 34%"}, {"frequency_cm-1": 273, "symmetry": "Bu (⊥ b)", "relative_intensity": 68, "raman_active": false, "kinetic_energy": "O 49%, Li 27%, Nb 24%", "motion": "stretches Li–O"}, {"frequency_cm-1": 310, "symmetry": "Bu (⊥ b)", "relative_intensity": 15, "raman_active": false, "kinetic_energy": "O 47%, Li 46%"}, {"frequency_cm-1": 316, "symmetry": "Au (∥ b)", "relative_intensity": 0, "raman_active": false, "kinetic_energy": "Li 97%"}, {"frequency_cm-1": 330, "symmetry": "Bg", "relative_intensity": null, "raman_active": true, "kinetic_energy": "O 95%"}, {"frequency_cm-1": 332, "symmetry": "Ag", "relative_intensity": null, "raman_active": true, "kinetic_energy": "Li 95%", "motion": "stretches Li–O"}, {"frequency_cm-1": 340, "symmetry": "Au (∥ b)", "relative_intensity": 100, "raman_active": false, "kinetic_energy": "Li 73%, O 27%", "motion": "stretches Li–O"}, {"frequency_cm-1": 345, "symmetry": "Bu (⊥ b)", "relative_intensity": 13, "raman_active": false, "kinetic_energy": "Li 65%, O 29%"}, {"frequency_cm-1": 367, "symmetry": "Bg", "relative_intensity": null, "raman_active": true, "kinetic_energy": "O 82%, Li 18%", "motion": "stretches Li–O"}, {"frequency_cm-1": 387, "symmetry": "Au (∥ b)", "relative_intensity": 2, "raman_active": false, "kinetic_energy": "Li 97%", "motion": "stretches Li–O"}, {"frequency_cm-1": 392, "symmetry": "Bg", "relative_intensity": null, "raman_active": true, "kinetic_energy": "Li 85%", "motion": "stretches Li–O"}, {"frequency_cm-1": 401, "symmetry": "Ag", "relative_intensity": null, "raman_active": true, "kinetic_energy": "Li 97%"}, {"frequency_cm-1": 424, "symmetry": "Ag", "relative_intensity": null, "raman_active": true, "kinetic_energy": "Li 97%"}, {"frequency_cm-1": 452, "symmetry": "Ag", "relative_intensity": null, "raman_active": true, "kinetic_energy": "O 64%, Li 36%", "motion": "stretches Li–O"}, {"frequency_cm-1": 466, "symmetry": "Bu (⊥ b)", "relative_intensity": 57, "raman_active": false, "kinetic_energy": "Li 64%, O 33%", "motion": "stretches Li–O"}, {"frequency_cm-1": 482, "symmetry": "Bg", "relative_intensity": null, "raman_active": true, "kinetic_energy": "Li 92%"}, {"frequency_cm-1": 485, "symmetry": "Bu (⊥ b)", "relative_intensity": 32, "raman_active": false, "kinetic_energy": "Li 79%, O 18%"}, {"frequency_cm-1": 495, "symmetry": "Bu (⊥ b)", "relative_intensity": 10, "raman_active": false, "kinetic_energy": "Li 57%, O 30%"}, {"frequency_cm-1": 511, "symmetry": "Ag", "relative_intensity": null, "raman_active": true, "kinetic_energy": "Li 63%, O 37%"}, {"frequency_cm-1": 523, "symmetry": "Bu (⊥ b)", "relative_intensity": 42, "raman_active": false, "kinetic_energy": "O 67%, Li 22%", "motion": "stretches Nb–O and Li–O"}, {"frequency_cm-1": 535, "symmetry": "Bu (⊥ b)", "relative_intensity": 43, "raman_active": false, "kinetic_energy": "Li 61%, O 33%"}, {"frequency_cm-1": 562, "symmetry": "Au (∥ b)", "relative_intensity": 65, "raman_active": false, "kinetic_energy": "O 99%", "motion": "stretches Nb–O"}, {"frequency_cm-1": 581, "symmetry": "Ag", "relative_intensity": null, "raman_active": true, "kinetic_energy": "O 95%", "motion": "stretches Nb–O"}, {"frequency_cm-1": 625, "symmetry": "Bu (⊥ b)", "relative_intensity": 30, "raman_active": false, "kinetic_energy": "O 62%, Li 28%", "motion": "stretches Nb–O"}, {"frequency_cm-1": 737, "symmetry": "Ag", "relative_intensity": null, "raman_active": true, "kinetic_energy": "O 98%", "motion": "stretches Nb–O"}]}, "ground_state": {"method": "r²SCAN", "program": "dft", "energy_above_hull_meV_per_atom": 10, "magnetic_order": "none"}, "notes_on_the_results": {"notes": ["The Born charges, as means over directions and each element's atoms, are 1.03 for Li, 6.47 for Nb and −2.32 for O. A line's dipole needn't follow from the mean Born charges, since their principal values run from 0.64 to 1.55 for Li, from 5.48 to 7.87 for Nb and from −5.85 to −1.00 for O.", "The polar mode at 11 cm⁻¹ is so soft that a small error in the forces would move it far.", "The lowest vibration at Γ, at 11 cm⁻¹, is too near zero to tell whether the crystal would distort.", "The remaining notes are on the crystal's structure and ground state.", "Learned potentials relaxed some other structures of this formula and put them higher, and DFT didn't calculate them, so one may still be lower."]}, "run_times": {"this_property": ["r²SCAN DFPT Γ-point phonons, permittivity and Born charges with their ground state (11 atoms, 100 k-points, further k-points of its own for the field's response): 17 s on 16 vCPUs (AMD EPYC)."]}}